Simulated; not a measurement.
{"formula": "TlLa5Se8", "space_group": "I-4", "property": "orbital make-up of the electronic states", "method": {"name": "r²SCAN+rVV10, with Löwdin's projections of the states", "program": "our DFT code", "known_error": "In our tests on 61 crystals, our DFT code and VASP agreed within 0.05 eV on a centre and 1 point on a share nine times in ten, but another choice of orbitals often changes a share by 10 to 60% of itself, and typically moves a centre by 0.1 eV, or by 0.3 for an early metal's d and 0.7 for a metal's p."}, "notes": ["Our DFT code projects the states on free atoms' orbitals, made orthogonal by Löwdin's method, and our own script averages over energy, so counts and shares are approximate.", "A shell's centre is the mean energy of the middle 80% of its filled states, over all its element's atoms, and its marks are the means around their 10% and 90% points. Its count includes its share of the bonds, so a formally empty shell has one too.", "Energies are from the valence-band top, and states are counted down to −12 eV, or −17 for Tl 6s, Tl 6p, La 5d and Se 4p. A shell may have gaps between its marks, so its centre is a mean and needn't be a level. Weight in a distant band can pull a mark far out, and the centre too.", "The shares of the highest filled and the lowest empty state are means over any states that are degenerate with them. Those within 0.3 eV can differ, since a flatter band nearby can outweigh that state.", "The rest of the states lies in shells that aren't named, such as most elements' outer s, or in no orbital, as between the atoms. Most metals' empty p shells aren't projected on, so their neighbours' counts and shares take in part of that weight.", "The d shell of La is wide enough to take in part of the neighbours' states, so its weight in the filled states can be too high.", "The f shell of La is empty in the free atom, so its count is mixed in from other states, and its weight in the filled states depends much on the projection.", "r²SCAN puts the empty f levels of La too low, so their share of the lowest empty states can be too high.", "These states are calculated without spin–orbit coupling, which would split Se 4p and Tl 6p.", "The remaining notes are on the crystal's structure and ground state.", "The gap in r²SCAN+rVV10 is typically 20 to 30% too narrow, by our tests."], "structure": {"cell": {"a": 9.161, "c": 9.053}, "sites": [["Tl", "2a", 0, 0, 0], ["La", "2c", 0, 0.5, 0.25], ["La", "8g", 0.1327, 0.2523, 0.6297], ["Se", "8g", 0.0749, 0.1811, 0.3111], ["Se", "8g", 0.0777, 0.3353, 0.9495]], "relaxed_in": "r²SCAN+rVV10", "starting_structure": "a calculated one from the Materials Project"}, "values": {"filled_shells": {"Tl 6s": {"electrons_per_atom": 1.9, "centre_eV": -4.0, "lower_mark_eV": -5.7, "upper_mark_eV": -0.3}, "Tl 6p": {"electrons_per_atom": 1.1, "centre_eV": null, "lower_mark_eV": null, "upper_mark_eV": -1.4}, "La 5d": {"electrons_per_atom": 1.8, "centre_eV": null, "lower_mark_eV": null, "upper_mark_eV": -1.2}, "La 4f": {"electrons_per_atom": 0.2, "centre_eV": -1.62, "lower_mark_eV": -3.2, "upper_mark_eV": -0.6}, "Se 4p": {"electrons_per_atom": 4.6, "centre_eV": -2.29, "lower_mark_eV": -3.8, "upper_mark_eV": -0.9}}, "shares_within_0.3_eV_of_the_valence_band_top_percent": {"Se 4p": 61, "Tl 6s": 20, "La 5d": 12, "La 4f": 4, "Tl 6p": 1, "the rest": 3}, "shares_within_0.3_eV_of_the_conduction_band_bottom_percent": {"La 5d": 63, "La 4f": 23, "Se 4p": 7, "Tl 6p": 1, "the rest": 5}, "shares_of_the_highest_filled_state_percent": {"Se 4p": 60, "Tl 6s": 23, "La 5d": 9, "La 4f": 4, "Tl 6p": 1, "the rest": 3}, "shares_of_the_lowest_empty_state_percent": {"La 5d": 68, "La 4f": 19, "Se 4p": 7, "the rest": 5}}, "ground_state": {"method": "r²SCAN+rVV10", "program": "our DFT code", "energy_above_hull_meV_per_atom": 0, "magnetic_order": "none"}, "notes_on_the_results": {"notes": ["Part of Tl 6p lies far down, among the s bands, which pull its lower mark down to −12.5 eV, and can pull its centre too, which comes out at −4.52 eV, so neither is given as a value.", "Part of La 5d lies far down, among the s bands, which pull its lower mark down to −11.1 eV, and can pull its centre too, which comes out at −3.28 eV, so neither is given as a value."]}, "run_times": {"this_property": ["Our DFT code, r²SCAN+rVV10 single point with density of states (14 atoms, 4×4×4 k-mesh, 9×9×9 k-mesh for the density of states): 94 s on 16 vCPUs (Intel Xeon)."]}}